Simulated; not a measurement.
{"formula": "KAgCeBr6", "space_group": "P-31c", "property": "refractive index and optical absorption", "method": {"name": "r²SCAN+rVV10 by independent particles, moved to HSE06's gap, without excitons, local fields, phonons or spin–orbit coupling", "program": "dft", "known_error": "In our tests on 54 crystals with direct gaps over 1.2 eV, it missed the refractive index measured below the gap by 3% on average, while Abbe numbers were about a quarter too high, and absorption near the edge was often only half the measured."}, "notes": ["The onsets share the error of HSE06's gap. In our three tests on gaps that end in an empty f level, HSE06 without spin–orbit coupling lay 0 to 1.1 eV above the measured optical gap.", "Coordinates of k are in the reciprocal axes of the conventional cell.", "The remaining notes are on the crystal's structure and ground state.", "r²SCAN leaves the 4f electron of trivalent Ce at the Fermi level, which can make an insulator a metal. A partly filled 4f shell has several states in r²SCAN, and a calculation can end in one that is up to 0.1 eV per atom above the lowest.", "r²SCAN+rVV10 puts Cu's and Ag's filled d levels too high, so such a compound's gap is typically 1 to 2 eV too narrow, and can close."], "caution": "Some of these results are doubtful; see the notes after them.", "structure": {"cell": {"a": 7.185, "c": 13.963}, "sites": [["K", "2b", 0, 0, 0], ["Ag", "2c", "1/3", "2/3", 0.25], ["Ce", "2d", "2/3", "1/3", 0.25], ["Br", "12i", 0.0055, 0.3672, 0.6321]], "relaxed_in": "r²SCAN+rVV10", "starting_structure": "a calculated one from the Alexandria database"}, "values": {"refractive_index_at_long_wavelengths": 1.98, "electronic_permittivity": 3.92, "refractive_index_at_589_nm": 2.44, "refractive_index_at_589_nm_by_polarisation": {"across c": 2.62, "along c": 2.16}, "birefringence_at_long_wavelengths": 0.111, "birefringence_at_589_nm": 0.455, "abbe_number": null, "onset_of_direct_absorption_at_1_per_μm_eV": 1.97, "onset_above_band_gap_eV": 0.11, "onset_of_direct_absorption_at_10_per_μm_eV": 2.02, "direct_absorption_at_589_nm_per_μm": 26, "efficiency_of_an_ideal_solar_cell_0.5_μm_thick_by_direct_absorption_percent": 16.4}, "ground_state": {"method": "r²SCAN+rVV10", "program": "dft", "energy_above_hull_meV_per_atom": 32, "magnetic_order": "none"}, "notes_on_the_results": {"notes": ["Every transition is moved up by 1.16 eV, which makes the least direct gap 1.87 eV, as in HSE06. That is also its band gap, to within 0.02 eV.", "The transition across r²SCAN+rVV10's least direct gap, at a point near k = (0.66, −0.32, 0.42), is forbidden or nearly so: its Kane energy 2|p|²/m is under 0.01 eV. No transition at that point up to 3.0 eV higher has a mean Kane energy of 1 eV.", "The polarisations' onsets lie close together: their spread, from where one reaches 1 per μm to where all do, is 0.06 eV.", "Up to 9 eV, the mean ε₂, smoothed by 0.1 eV, has 6 peaks, of which the lowest in energy and the most prominent are 4.2 at 2.1 eV, 1.9 at 4.2 eV, 2.4 at 5.1 eV and 2.7 at 6.6 eV.", "Light of 589 nm lies above the direct gap, so the index there is the real part of a complex one, which we haven't tested and which can change fast with the wavelength. The mean index doesn't rise from 656 nm to 486, where it is 2.44 and 1.68, so it has no Abbe number.", "Sunlight (AM1.5G) offers 18.2 mA/cm² above the band gap of 1.85 eV, of which a film 500 nm thick on a mirror, with no reflection at its front, absorbs 11.5. With only the radiative loss of a perfect absorber with that gap, a film's efficiency would be 16.4%. That is as uncertain as the absorption near the edge.", "The shift exceeds the gap that it corrects, so the strength of the absorption near the edge is uncertain. r²SCAN+rVV10 misplaces the f levels of Ce, so the transitions from or to them are unreliable.", "Spin–orbit coupling, which is left out, narrows the band gap by 0.09 eV, and may move the onsets by as much.", "The remaining notes are on the crystal's structure and ground state.", "Its Ce comes out tetravalent, with no moment, which is doubtful in a compound without N, O, F or Cl: in our tests Ce was trivalent in all 30 such compounds that had a gap and a measured structure, though most of their formulas ask for that. So the real crystal, if it exists, may have moments on Ce, and then a narrower gap or none, whatever the method's usual error."]}, "run_times": {"this_property": ["HSE06 single point with band energies (18 atoms, 32 k-points, bands at 2 k-points): 66 s on 32 vCPUs (AMD EPYC).", "r²SCAN+rVV10 single point with independent-particle optics (18 atoms, 75 k-points, 213 bands, k·p interpolation between the k-points): 36 s on 16 vCPUs (Intel Xeon).", "r²SCAN+rVV10 single point with independent-particle optics (18 atoms, 75 k-points, 1 k-point for the optics, 54 empty bands): 33 s on 16 vCPUs (Intel Xeon).", "Together these used 54 vCPU-minutes."]}}